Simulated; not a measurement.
{"series": "Zr(N(CH3)2)2* → Zr(CH3NCH2)(N(CH3)2)* + H*, on the clean faces of conductors", "what_changes": "the face", "about": "These values are gathered from the members' own records, and the series may have further members that aren't given here. A pair of members is compared in the methods that have both. The methods disagree on it if two put it in opposite orders, each by more than any stated margin, and it's otherwise too close to tell if one is within that margin. Signs are counted likewise. A percentage is null where the mean size is within the margin. Agreement between methods doesn't show that they're right.", "quantities": [{"quantity": "the reaction's energy, in eV", "methods_and_checks": ["Plane-wave PAW DFT. rev-vdW-DF2 made the structures and vibrations, from starts that learned potentials proposed, and r²SCAN+rVV10, optB88-vdW and RPBE are single points on those structures. optB88-vdW is close kin to rev-vdW-DF2, so their agreement shows little, and RPBE has no dispersion, so it binds large fragments too weakly. A star marks what is adsorbed. Each fragment is alone in its cell on a clean face, where a film that grows is crowded and rough. Energies are electronic, with no zero-point energy unless they say so. Against 9 binding energies of H, O and small molecules on Ru, Rh and Ir, derived from measurements, the mean absolute error was 0.33 eV (29% of the mean size) in rev-vdW-DF2, 0.49 (43%) in r²SCAN+rVV10, 0.33 (29%) in optB88-vdW and 0.29 (25%) in RPBE. In rev-vdW-DF2, all of them were too strong. RPBE's error is mostly that of NH₃ and two alkanes, which it binds too weakly or not at all. In rev-vdW-DF2, 7 differences between them of over 0.2 eV (0.61 on average) were 25% off, and 100% had the right sign. So rev-vdW-DF2 missed our pass mark (0.2 eV and 25%, with differences under 50% off and 85% right in sign). Trends between faces are barely tested. No measured case had a halogen, a precursor or a large ligand, or was on Mo or a compound. In all 26 whole reactions that were checked against tabulated enthalpies (of metal halides, carbonyls and RuO₄), all four methods put the way from the gaseous precursor to the film too far uphill, by a mean 1.6 to 1.9 eV a molecule (47% to 57% of the mean size). Their spread doesn't show this error, and how it's shared among the steps is unknown."], "members": [{"member": "D0₂₃-ZrAl₃(110)", "rev-vdW-DF2": 0.0, "r²SCAN+rVV10": 0.0, "optB88-vdW": 0.04, "RPBE": 0.16}, {"member": "ZrSi₂(021)", "rev-vdW-DF2": -0.25, "r²SCAN+rVV10": -0.32, "optB88-vdW": -0.18, "RPBE": -0.16}], "agreement": {"margin": 0.05, "all methods but RPBE": {"on_each_member's_sign": {"agree": 1, "disagree": 0, "too_close_to_tell": 1}, "on_each_pair's_order": {"agree": 1, "disagree": 0}}, "all methods": {"on_each_member's_sign": {"agree": 1, "disagree": 0, "too_close_to_tell": 1}, "on_each_pair's_order": {"agree": 1, "disagree": 0}}, "r²SCAN+rVV10 against rev-vdW-DF2": {"on_each_member's_sign": {"agree": 1, "disagree": 0, "too_close_to_tell": 1}, "on_each_pair's_order": {"agree": 1, "disagree": 0}, "mean_difference": -0.035, "mean_absolute_difference_as_percent_of_the_mean_size": 28.0, "mean_absolute_difference_in_changes_between_members_as_percent_of_their_mean_size": 28.0}, "optB88-vdW against rev-vdW-DF2": {"on_each_member's_sign": {"agree": 1, "disagree": 0, "too_close_to_tell": 1}, "on_each_pair's_order": {"agree": 1, "disagree": 0}, "mean_difference": 0.055, "mean_absolute_difference_as_percent_of_the_mean_size": 44.0, "mean_absolute_difference_in_changes_between_members_as_percent_of_their_mean_size": 12.0}, "RPBE against rev-vdW-DF2": {"on_each_member's_sign": {"agree": 1, "disagree": 0, "too_close_to_tell": 1}, "on_each_pair's_order": {"agree": 1, "disagree": 0}, "mean_difference": 0.125, "mean_absolute_difference_as_percent_of_the_mean_size": 100.0, "mean_absolute_difference_in_changes_between_members_as_percent_of_their_mean_size": 28.0}}}, {"quantity": "the barrier, as the rise from the reactants to the highest of them, the top and the products, in eV", "methods_and_checks": ["Plane-wave PAW DFT. rev-vdW-DF2 made the structures and vibrations, from starts that learned potentials proposed, and r²SCAN+rVV10, optB88-vdW and RPBE are single points on those structures. optB88-vdW is close kin to rev-vdW-DF2, so their agreement shows little, and RPBE has no dispersion, so it binds large fragments too weakly. A star marks what is adsorbed. Each fragment is alone in its cell on a clean face, where a film that grows is crowded and rough. Energies are electronic, with no zero-point energy unless they say so. Against 15 barriers of small molecules on Ru, Rh, Ir and NiAl, derived from measurements (three are those of functionals that match molecular beams, one of them RPBE), the mean absolute error was 0.41 eV (46% of the mean size) in rev-vdW-DF2, 0.50 (55%) in r²SCAN+rVV10, 0.35 (39%) in optB88-vdW and 0.16 (18%) in RPBE. On average rev-vdW-DF2 put the 7 from the gas 0.56 eV (77%) too low, the 5 splittings on the surface 0.29 eV (31%) too low and the 3 recombinations 0.28 eV (22%) too high. In rev-vdW-DF2, 29 differences between them of over 0.2 eV (0.87 on average) were 58% off, and 86% had the right sign. So rev-vdW-DF2 missed our pass mark (0.2 eV and 25%, with differences under 50% off and 85% right in sign). RPBE met it. Trends between faces are barely tested. No measured case had a halogen, a precursor or a large ligand, or was on Mo or a silicide. In all 26 whole reactions that were checked against tabulated enthalpies (of metal halides, carbonyls and RuO₄), all four methods put the way from the gaseous precursor to the film too far uphill, by a mean 1.6 to 1.9 eV a molecule (47% to 57% of the mean size). Their spread doesn't show this error, and how it's shared among the steps is unknown."], "members": [{"member": "D0₂₃-ZrAl₃(110)", "rev-vdW-DF2": 0.55, "r²SCAN+rVV10": 0.59, "optB88-vdW": 0.6, "RPBE": 0.62}, {"member": "ZrSi₂(021)", "rev-vdW-DF2": 1.0, "r²SCAN+rVV10": 1.06, "optB88-vdW": 1.04, "RPBE": 1.04}], "agreement": {"margin": 0.05, "all methods but RPBE": {"on_each_member's_sign": {"agree": 2, "disagree": 0}, "on_each_pair's_order": {"agree": 1, "disagree": 0}}, "all methods": {"on_each_member's_sign": {"agree": 2, "disagree": 0}, "on_each_pair's_order": {"agree": 1, "disagree": 0}}, "r²SCAN+rVV10 against rev-vdW-DF2": {"on_each_member's_sign": {"agree": 2, "disagree": 0}, "on_each_pair's_order": {"agree": 1, "disagree": 0}, "mean_difference": 0.05, "mean_absolute_difference_as_percent_of_the_mean_size": 6.5, "mean_absolute_difference_in_changes_between_members_as_percent_of_their_mean_size": 4.4}, "optB88-vdW against rev-vdW-DF2": {"on_each_member's_sign": {"agree": 2, "disagree": 0}, "on_each_pair's_order": {"agree": 1, "disagree": 0}, "mean_difference": 0.045, "mean_absolute_difference_as_percent_of_the_mean_size": 5.8, "mean_absolute_difference_in_changes_between_members_as_percent_of_their_mean_size": 2.2}, "RPBE against rev-vdW-DF2": {"on_each_member's_sign": {"agree": 2, "disagree": 0}, "on_each_pair's_order": {"agree": 1, "disagree": 0}, "mean_difference": 0.055, "mean_absolute_difference_as_percent_of_the_mean_size": 7.1, "mean_absolute_difference_in_changes_between_members_as_percent_of_their_mean_size": 6.7}}}]}